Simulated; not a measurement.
{"formula": "Fe2Ni6Pt", "space_group": "C2/m", "property": "magnetic ground state among collinear orders", "method": {"name": "r²SCAN", "program": "dft", "known_error": "On metals of V to Ni other than oxides and halides in our tests, it told rightly whether a magnet has a net moment or is an antiferromagnet in 82 of 96, made strong magnets' net moments 14% too large on average, and gave moments to 13 of 22 that have no magnetic order. Its competing phases and elements may have used any of our builds. Put on one zero, their energies agreed within 0.13 meV per atom in nine of ten, but about one magnetic run in fifty ended in another state."}, "notes": ["The moments are spins alone, and a site's is that within a sphere whose radius is about 0.4 of its atom's shortest bond.", "A label such as Ni1 counts that element's sites, in the structure's order.", "The values with spin–orbit coupling rest on a further run, with no atom moved and the spins started along c. All the others leave it out.", "Moments that are too large can reverse the polarisation's sign, as they do in iron.", "r²SCAN puts the magnetic metals Cr, Fe and Co too low in energy beside many of their compounds, so one that has been made can seem unstable, most of all where that element is among its competing phases.", "In our tests r²SCAN made most magnetic metals' net moments too large, a few by over half. A weak moment can be several times too large, and even a large one may not be real."], "caution": "Some of these results are doubtful; see the notes after them.", "structure": {"cell": {"a": 8.023, "b": 3.573, "c": 7.581, "beta": 108.69}, "sites": [["Fe", "4i", 0.3246, 0, 0.7664], ["Ni", "4i", 0.0004, 0, 0.34], ["Ni", "4i", 0.3351, 0, 0.1193], ["Ni", "4i", 0.3354, 0, 0.449], ["Pt", "2a", 0, 0, 0]], "relaxed_in": "r²SCAN", "starting_structure": "a calculated one from the Alexandria database"}, "values": {"magnetic_order": "ferromagnetic", "kind_of_order_is_decided_in_this_method": true, "net_moment_μB_per_formula_unit": 10.73, "magnetisation_T": 1.22, "site_moments_μB": {"Fe": 3.15, "Ni1": 0.79, "Ni2": 0.78, "Ni3": 0.79, "Pt": 0.35}, "spin_polarisation_at_fermi_level_percent": -66, "with_spin_orbit": {"sizes_of_spin_moments_μB": {"Fe": 3.15, "Ni": 0.78, "Pt": 0.35}, "net_spin_moment_μB_per_formula_unit": 10.7}, "without_it_on_the_same_k_points": {"sizes_of_spin_moments_μB": {"Fe": 3.15, "Ni": 0.79, "Pt": 0.35}, "net_spin_moment_μB_per_formula_unit": 10.73}, "list_of_orders": [{"order": "parallel spins", "energy_meV_per_magnetic_atom": 0}, {"order": "spins opposed in none of the Fe–Fe pairs at 3.57 Å, all at 3.75 Å, none at 4.22 Å and none at 4.39 Å", "energy_meV_per_magnetic_atom": 43}, {"order": "spins opposed in none of the Fe–Fe pairs at 3.57 Å, none at 3.75 Å, all at 4.22 Å and none at 4.39 Å", "energy_meV_per_magnetic_atom": 51}, {"order": "spins opposed in half of the Fe–Fe pairs at 3.57 Å, none at 3.75 Å, 1/4 at 4.22 Å and 1/4 at 4.39 Å", "energy_meV_per_magnetic_atom": 55}, {"order": "spins opposed in all of the Fe–Fe pairs at 3.57 Å, none at 3.75 Å, half at 4.22 Å and half at 4.39 Å", "energy_meV_per_magnetic_atom": 102}]}, "ground_state": {"method": "r²SCAN", "program": "dft", "energy_above_hull_meV_per_atom": 49}, "notes_on_the_results": {"notes": ["By their coarse meshes of k-points, the list's energies can be several meV off.", "The polarisation is averaged over about 0.1 eV, and is negative since it favours the minority spin.", "This is the lowest state found from 15 collinear starts. The list's distances and energies, per Fe or Ni atom, are from rougher runs with fewer k-points, on the structure relaxed from parallel spins. With the two compared states relaxed and with the full k-points, the best other state lies 42 meV per Fe or Ni atom higher. The list leaves out further states, from +73 up."]}}